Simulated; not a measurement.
{"formula": "Y2MgGa3", "space_group": "Fmmm", "property": "orbital make-up of the electronic states", "method": {"name": "r²SCAN, with Löwdin's projections of the states", "program": "our DFT code", "known_error": "In our tests on 61 crystals, our DFT code and VASP agreed within 0.05 eV on a centre and 1 point on a share nine times in ten, but another choice of orbitals often changes a share by 10 to 60% of itself, and typically moves a centre by 0.1 eV, or by 0.3 for an early metal's d and 0.7 for a metal's p."}, "notes": ["Our DFT code projects the states on free atoms' orbitals, made orthogonal by Löwdin's method, and our own script averages over energy, so counts and shares are approximate.", "A shell's centre is the mean energy of the middle 80% of its filled states, over all its element's atoms, and its marks are the means around their 10% and 90% points. Its count includes its share of the bonds, so a formally empty shell has one too.", "Energies are from the Fermi level, and states are counted down to −17 eV. A shell may have gaps between its marks, so its centre is a mean and needn't be a level. Weight in a distant band can pull a mark far out, and the centre too.", "Densities of states are of both spins, and are converged to about 5%, except beside narrow peaks and in dips. Those at the Fermi level are averaged over about 0.1 eV, so beside a steep edge they take in its tail.", "The rest of the states lies in shells that aren't named, such as most elements' outer s, or in no orbital, as between the atoms. Most metals' empty p shells aren't projected on, so their neighbours' counts and shares take in part of that weight.", "The d shell of Y is wide enough to take in part of the neighbours' states, so its weight in the filled states and at the Fermi level can be too high."], "values": {"filled_shells": {"Y 4d": {"electrons_per_atom": 2.3, "centre_eV": -1.92, "lower_mark_eV": -6.2, "upper_mark_eV": -0.2}, "Ga 4s": {"electrons_per_atom": 1.1, "centre_eV": -6.76, "lower_mark_eV": -8.8, "upper_mark_eV": -3.3}, "Ga 4p": {"electrons_per_atom": 2.5, "centre_eV": -2.55, "lower_mark_eV": -6.4, "upper_mark_eV": -0.8}}, "states_at_the_fermi_level_per_eV_per_atom": 0.43, "mean_states_per_eV_per_atom_in_ranges_from_the_fermi_level": {"−1.5 to 0 eV": 0.53, "−0.3 to 0 eV": 0.5, "0 to 0.3 eV": 0.41, "0 to 1.5 eV": 0.37}, "shares_at_the_fermi_level_percent": {"Y 4d": 62, "Ga 4p": 28, "Ga 4s": 2, "the rest": 8}, "states_at_the_fermi_level_per_eV_per_atom_of_its_element": {"Y 4d": 0.8, "Ga 4s": 0.018, "Ga 4p": 0.24}}, "structure": {"cell": {"a": 7.249, "b": 9.019, "c": 15.562}, "sites": [["Y", "8f", 0.25, 0.25, 0.25], ["Y", "8g", 0.2456, 0, 0], ["Mg", "8i", 0, 0, 0.3329], ["Ga", "8i", 0, 0, 0.1638], ["Ga", "16m", 0, 0.2462, 0.082]], "relaxed_in": "r²SCAN", "starting_structure": "a calculated one from the Alexandria database"}, "ground_state": {"method": "r²SCAN", "program": "our DFT code", "energy_above_hull_meV_per_atom": 83, "magnetic_order": "none"}, "notes_on_the_results": {"notes": ["Within 1.5 eV of the Fermi level the density of states, per eV and atom and averaged over about 0.1 eV, is highest (0.69) at the lower end of that range. Within 1.5 eV of the Fermi level it is lowest (0.29) at +0.55 eV."]}, "run_times": {"this_property": ["Our DFT code, r²SCAN single point with density of states (12 atoms, 7×7×7 k-mesh, 13×13×13 k-mesh for the density of states): 45 s on 16 vCPUs (AMD EPYC)."]}}